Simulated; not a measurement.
{"formula": "FeCl2F2", "space_group": "Cmmm", "property": "orbital make-up of the electronic states", "method": {"name": "r²SCAN+U+rVV10 (U = 2.5 eV on Fe), with Löwdin's projections of the states", "program": "our DFT code", "known_error": "In our tests on eleven compounds of Cr to Ni, VASP's U, which acts on other orbitals than our DFT code's, gave the d states 1 to 9 points more of the valence edge, in one made the lowest empty state another band's, and moved the d states' centre up by up to 0.4 eV and the anion's p down by up to 0.6 in the five where those were compared, while another choice of orbitals often changes a share by 10 to 60% of itself."}, "notes": ["Our DFT code projects the states on free atoms' orbitals, made orthogonal by Löwdin's method, and our own script averages over energy, so counts and shares are approximate.", "A shell's centre is the mean energy of the middle 80% of its filled states, over all its element's atoms, and its marks are the means around their 10% and 90% points. Its count includes its share of the bonds, so a formally empty shell has one too.", "What a shell has below the lowest energy that is counted, as in the 2s bands of N, O and F, is left out, so its count can be short.", "Energies are from the valence-band top, and states are counted down to −12 eV. A shell may have gaps between its marks, so its centre is a mean and needn't be a level. Weight in a distant band can pull a mark far out, and the centre too.", "The U lowers the filled states of the shell that it acts on and raises the empty ones, so these figures depend on its size.", "The shares of the highest filled and the lowest empty state are means over any states that are degenerate with them. Those within 0.3 eV can differ, since a flatter band nearby can outweigh that state.", "The rest of the states lies in shells that aren't named, such as most elements' outer s, or in no orbital, as between the atoms. Most metals' empty p shells aren't projected on, so their neighbours' counts and shares take in part of that weight.", "The remaining notes are on the crystal's structure and ground state.", "In our tests on five chlorides and bromides, the gap in r²SCAN with a U was up to 1.5 eV too narrow. We have tested no fluoride, whose gap may be several eV too narrow.", "r²SCAN+U+rVV10 can choose the wrong magnetic order, or give one to a crystal that really has none."], "caution": "The crystal's structure or ground state is in some doubt; see the notes after the results.", "structure": {"cell": {"a": 7.464, "b": 8.353, "c": 2.907}, "sites": [["Fe", "2a", 0, 0, 0], ["Cl", "4i", 0, 0.2872, 0], ["F", "4h", 0.171, 0, 0.5]], "relaxed_in": "r²SCAN+U+rVV10 (U = 2.5 eV on Fe)", "starting_structure": "a calculated one, made by putting other elements into a structure from the Materials Project or the Crystallography Open Database and relaxing it with the learned potential PET-OMat"}, "values": {"filled_shells": {"Fe 3d": {"electrons_per_atom": 5.6, "centre_eV": -6.36, "lower_mark_eV": -7.8, "upper_mark_eV": -2.6}, "Cl 3p": {"electrons_per_atom": 5.2, "centre_eV": -1.56, "lower_mark_eV": -3.6, "upper_mark_eV": -0.4}, "F 2p": {"electrons_per_atom": 5.6, "centre_eV": -4.09, "lower_mark_eV": -6.1, "upper_mark_eV": -2.2}}, "shares_within_0.3_eV_of_the_valence_band_top_percent": {"Cl 3p": 96, "Fe 3d": 1, "F 2p": 1, "the rest": 1}, "shares_within_0.3_eV_of_the_conduction_band_bottom_percent": {"Cl 3p": 84, "Fe 3d": 13, "F 2p": 2, "the rest": 1}, "shares_of_the_highest_filled_state_percent": {"Cl 3p": 96, "F 2p": 1, "Fe 3d": 1, "the rest": 1}, "shares_of_the_lowest_empty_state_percent": {"Cl 3p": 81, "Fe 3d": 15, "F 2p": 3, "the rest": 1}}, "ground_state": {"method": "r²SCAN+U+rVV10", "program": "our DFT code", "energy_above_hull_meV_per_atom": 196, "magnetic_order": "antiferromagnetic"}, "notes_on_the_results": {"notes": ["The remaining notes are on the crystal's structure and ground state.", "In its magnetic order, a distortion shifts atoms by up to 0.09 Å, which is averaged out in the structure that is given."]}, "run_times": {"this_property": ["Our DFT code, r²SCAN+U+rVV10 single point with density of states (20 atoms, 96 k-points, 490-point k-mesh for the density of states, spin-polarised): 3.1 min on 16 vCPUs (Intel Xeon)."]}}